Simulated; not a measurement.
{"title": "Ligand exchange on a hydrogen-ended face, on Si(100)-(2×1), with one H on each dimer atom: BMe₃ binds at Si–H and loses Me as CH₄", "sort": "ligand exchange on a hydrogen-ended face", "process": "Steps of this sort occur in a precursor's half-cycle of atomic layer deposition. These molecules and this surface are one of many combinations that were calculated for comparison, and need not be a working process.", "equation": "Si–H* + BMe₃ → Si–BMe₂* + CH₄", "notation": "A star marks what is bound to the surface. Me is methyl.", "surface": "Si(100)-(2×1), with one H on each dimer atom", "molecules": ["BMe₃, trimethylborane", "CH₄, methane"], "series": [{"series": "on several surfaces: BMe₃ binds at X–H and loses Me as CH₄", "what_changes": "the surface", "here": "Si(100)-(2×1), with one H on each dimer atom"}, {"series": "on Si(100)-(2×1), with one H on each dimer atom: MMe₃ binds at Si–H and loses Me as CH₄", "what_changes": "the central atom M", "here": "B"}, {"series": "on Si(100)-(2×1), with one H on each dimer atom: BL₃ binds at Si–H and loses L as HL", "what_changes": "the ligand L", "here": "Me"}], "method": {"slab": "The slab was cut from the bulk crystal, with 7 atomic layers and an H-capped back. The lowest 2 layers and their H are held. The cell has r²SCAN+rVV10's own lattice constants. This is the flat monohydride, whereas a wafer that was last cleaned in HF is rougher and richer in H. For this record DFT relaxed all but the 32 held atoms of the slab's 80 (Si₅₆H₂₄), in a periodic cell of 10.87 by 10.87 Å at 90° (1.18 nm²) that is 27.5 Å high. Any DFT that went into making the slab beforehand, as for its lattice constants, was done in our DFT code, another plane-wave PAW code.", "dft": "Plane-wave PAW DFT in VASP 6.6.1, with a cutoff of 500 eV, a 2×2 mesh of k-points shifted from Γ by 0.5 and 0.5 of a step, Gaussian smearing of 0.01 eV and a dipole correction. Each gas is one molecule in a box, at the same cutoff. The PAW datasets are VASP's B_GW, C_GW_new, H_GW and Si, whose projectors are applied in real space on slabs. Structures were converged on r²SCAN+rVV10's own forces, to 0.03 eV/Å unless a doubt says otherwise, by our optimiser, in which a learned potential only chooses the next point. Each energy is then a single point from a fresh start, with its total moment held at a whole number. Where a closed shell on a slab had orbitals that polarise easily, or a narrow gap, a start with opposed moments was tried too, and a triplet if that won, if the gap was narrow or, in r²SCAN+rVV10, if one atom had filled and empty levels close together. A molecule with a small gap was tried at other total moments. Other methods began from r²SCAN+rVV10's moments, and on a slab kept an open shell's total. The lowest state is given, and that search can miss a lower one. The values in HSE06-D3(BJ), rev-vdW-DF2 and RPBE are such single points on r²SCAN+rVV10's structures, and not those methods' own minima or saddles. RPBE has no dispersion term, so can put a state that dispersion binds, as it does a large adsorbed molecule, far too high. Short launches in RPBE start each run, seed its spins, and print the charges of r²SCAN+rVV10's orbitals, which they then hold still. Their energies and forces, of which VASP can warn, aren't used.", "search": "Paths were searched with the potential PET-MAD (PET-MAD-S 1.6, learned from r²SCAN without spin), with D3(BJ) added. From 2 choices of reacting atoms it relaxed 211 poses with the bonds half made, tried to climb from 23 of them to saddles, and drove the bonds from 20 other starts, and found 40 paths, repeats included. A second learned potential made 135 further searches for saddles and relaxed 200 poses of the adsorbed gas. 2 of the lowest paths were then tried in DFT. The record gives one that runs downhill from the gas if there is one, and otherwise the lowest, preferring those without side reactions. Each saddle has a negative curvature in DFT, and was followed down on both sides. A lower path, or another reaction altogether, may exist. Any barrier between the gas and the path's start wasn't searched for in DFT.", "clusters": "A value “on a cluster” is the slab's in HSE06-D3(BJ), plus the named method's less HSE06-D3(BJ)'s on C3H19BSi4, which is cut from each structure around the reacting atoms, with H on its 8 cut bonds. A gas is its own cluster. Those runs are PySCF's, all-electron and scalar-relativistic (X2C), with density fitting and no counterpoise correction. The functionals are in x2c-TZVPPall with added diffuse functions, and the VV10 and rVV10 terms are evaluated on densities that were converged without them. CCSD(T) is on restricted Hartree–Fock orbitals in x2c-TZVPPall, with a frozen core, and without the empty natural orbitals that MP2 and HSE06 hardly fill. MP2 adds those orbitals and the step to x2c-QZVPPall with diffuse functions, without extrapolating. Whatever the cluster leaves out, such as most of a molecule's binding by dispersion, stays the hybrid's. As a test of the cut, the change from r²SCAN+rVV10 to HSE06-D3(BJ) in the barrier differs by 0.05 eV between cluster and slab, or 5% of that value. In six other cases, ωB97M-V's values on a cluster lay a mean 0.07 eV (6%) from its values on the whole slab in our DFT code, mostly binding more, and 0.19 eV (25%) for one adsorption.", "zero_point_terms": "They are harmonic, from the vibrations of 19 atoms at and around the reacting bonds, with all the others held. Each is for r²SCAN+rVV10's own states, and needn't suit a method whose value is between others. DFT's are from central differences of 0.03 Å, which soften the turning of an X–H, so that a free H₂'s or HF's reads up to about 200i cm⁻¹. "}, "known_errors": ["This sort of step hasn't been checked against measurements. Where 17 of our saddles' energies from the gas were set against experiments, mostly for small molecules on silicon and metals, r²SCAN+rVV10 was off by 0.38 eV on average (70% of their mean size), and too low in 16. On the same structures the error was 0.30 eV (55%) in rev-vdW-DF2, 0.28 eV (51%) in RPBE. These checks, and any counts of repeated searches, are from calculations in our DFT code, another code. On our DFT code's structures for 81 cases, VASP's barriers and energies differed from that code's by a mean 0.016 eV in r²SCAN+rVV10 (1.4% of their mean size), by 0.009 eV or less in HSE06-D3(BJ) and RPBE (under 1%), and by 0.031 eV in rev-vdW-DF2 (3%). In the 38 quickest of 64 cases that were repeated whole, r²SCAN+rVV10's values differed by a median 0.013 eV (1%). But three of those searches ended with another path or site, and had values up to fourfold, or 1.5 eV, apart.", "In 97 random steps of this kind, searched with one potential, a second search with twice the tries found a path more than 0.1 eV lower, or one with no barrier, in 16, where barriers averaged 0.9 eV. Three slower ones hadn't ended, and neither search can find a mechanism that wasn't among its routes.", "In our DFT code, a finer k-mesh moved barriers and reaction energies by under 0.01 eV on average (under 1%), and by 0.17 eV at most.", "Energies are electronic ones, extrapolated to no smearing, with no zero-point, thermal or entropy terms and no spin–orbit coupling. They hold for this slab and coverage, and the slab's size wasn't varied for this case."], "reacting_bonds": {"site_and_mechanism": "at a SiH bonded to three Si, with that group's own hydrogen", "bonds_to_form": ["H79–C82", "B81–Si55"], "bonds_to_break": ["Si55–H79", "B81–C82"]}, "outcome": "One saddle was found on the path.", "values": [{"quantity": "barrier", "definition": "The energy of the saddle less that of the path's start.", "eV": {"r²SCAN+rVV10": 0.98, "CCSD(T) on a cluster": 1.15, "HSE06-D3(BJ)": 0.92, "rev-vdW-DF2": 0.91, "RPBE": 1.27, "ωB97M-V on a cluster": 1.19}, "agreement": "The slab's 3 methods with dispersion span 0.07 eV, or 7% of r²SCAN+rVV10's value.", "zero_point_term_to_add_eV": {"r²SCAN+rVV10": 0.07}}, {"quantity": "saddle's energy from the gas", "definition": "The energy of the saddle less that of the reactants apart. It's negative where the saddle lies below the gas's level.", "eV": {"r²SCAN+rVV10": 0.7, "CCSD(T) on a cluster": 0.8, "HSE06-D3(BJ)": 0.56, "rev-vdW-DF2": 0.6, "RPBE": 1.48, "ωB97M-V on a cluster": 0.85}, "agreement": "The slab's 3 methods with dispersion agree on the sign, and span 0.14 eV, or 20% of r²SCAN+rVV10's value. RPBE, without dispersion, has the same sign as r²SCAN+rVV10.", "zero_point_term_to_add_eV": {"r²SCAN+rVV10": 0.09}}, {"quantity": "reverse barrier", "definition": "The energy of the saddle less that of the path's end.", "eV": {"r²SCAN+rVV10": 1.04, "CCSD(T) on a cluster": 1.18, "HSE06-D3(BJ)": 1.0, "rev-vdW-DF2": 0.98, "RPBE": 1.26, "ωB97M-V on a cluster": 1.18}, "agreement": "The slab's 3 methods with dispersion span 0.06 eV, or 6% of r²SCAN+rVV10's value.", "zero_point_term_to_add_eV": {"r²SCAN+rVV10": 0.03}}, {"quantity": "largest rise", "definition": "Each method's own largest rise from one state to a later one, between the reactants and the products, among the states that it calculated. In r²SCAN+rVV10 it's from the path's start to the saddle.", "eV": {"r²SCAN+rVV10": 0.98, "CCSD(T) on a cluster": 1.15, "HSE06-D3(BJ)": 0.92, "rev-vdW-DF2": 0.91, "RPBE": 1.48, "ωB97M-V on a cluster": 1.19}, "agreement": "The slab's 3 methods with dispersion span 0.07 eV, or 7% of r²SCAN+rVV10's value.", "zero_point_term_to_add_eV": {"r²SCAN+rVV10": 0.07}}, {"quantity": "adsorption energy", "definition": "The energy of the path's start less that of the reactants apart. It's negative where the gas binds, before it reacts. Only places near the reacting sites were searched.", "eV": {"r²SCAN+rVV10": -0.29, "CCSD(T) on a cluster": -0.34, "HSE06-D3(BJ)": -0.36, "rev-vdW-DF2": -0.31, "RPBE": 0.21, "ωB97M-V on a cluster": -0.34}, "agreement": "The slab's 3 methods with dispersion agree on the sign, and span 0.07 eV, or 24% of r²SCAN+rVV10's value. RPBE, without dispersion, has the opposite sign to r²SCAN+rVV10.", "zero_point_term_to_add_eV": {"r²SCAN+rVV10": 0.02}}, {"quantity": "reaction energy", "definition": "The energy of the products apart less that of the reactants apart. It's negative where the step releases energy. The surface after was relaxed from this path's end, and may not be in its lowest form.", "eV": {"r²SCAN+rVV10": -0.2, "CCSD(T) on a cluster": -0.23, "HSE06-D3(BJ)": -0.29, "rev-vdW-DF2": -0.25, "RPBE": 0.07, "ωB97M-V on a cluster": -0.18}, "agreement": "The slab's 3 methods with dispersion agree on the sign, and span 0.09 eV, or 45% of r²SCAN+rVV10's value. RPBE, without dispersion, has the opposite sign to r²SCAN+rVV10.", "zero_point_term_to_add_eV": {"r²SCAN+rVV10": 0.04}}, {"quantity": "reaction energy before anything leaves", "definition": "The energy of the path's end less that of the reactants apart.", "eV": {"r²SCAN+rVV10": -0.35, "CCSD(T) on a cluster": -0.38, "HSE06-D3(BJ)": -0.44, "rev-vdW-DF2": -0.38, "RPBE": 0.22, "ωB97M-V on a cluster": -0.33}, "agreement": "The slab's 3 methods with dispersion agree on the sign, and span 0.09 eV, or 26% of r²SCAN+rVV10's value. RPBE, without dispersion, has the opposite sign to r²SCAN+rVV10.", "zero_point_term_to_add_eV": {"r²SCAN+rVV10": 0.06}}, {"quantity": "desorption energy of what leaves", "definition": "The energy of the products apart less that of the path's end. It includes the surface's relaxation afterwards, and no barrier to it was searched for.", "eV": {"r²SCAN+rVV10": 0.14, "CCSD(T) on a cluster": 0.15, "HSE06-D3(BJ)": 0.15, "rev-vdW-DF2": 0.13, "RPBE": -0.15, "ωB97M-V on a cluster": 0.15}, "agreement": "The slab's 3 methods with dispersion agree on the sign, and span 0.02 eV, or 14% of r²SCAN+rVV10's value. RPBE, without dispersion, has the opposite sign to r²SCAN+rVV10.", "zero_point_term_to_add_eV": {"r²SCAN+rVV10": -0.02}}], "rate_constants": {"about": "log₁₀ of rates in s⁻¹ over one saddle at one site, by harmonic transition-state theory. Each takes its method's energies, and r²SCAN+rVV10's quantum vibrations of the atoms that the zero-point terms cover, with those under 50 cm⁻¹ raised to that. The spread is that of the methods with dispersion. It isn't the whole error, since tunnelling, other paths, anharmonic motion and the other atoms' entropy are left out. None is given where a barrier is too low for the theory, or from a molecule that the method binds by under 3kT. They haven't been checked against measurements, and aren't rates of growth or etching.", "tables": [{"of": "From the gas over the saddle. It's for a free site and an ideal gas at 1 Torr, and holds while adsorbed molecules mostly desorb again. None is given where they would mostly fill the site.", "rates": [{"celsius": 100, "log10_per_second": {"r²SCAN+rVV10": -10.8, "CCSD(T) on a cluster": -12.2, "HSE06-D3(BJ)": -8.9, "rev-vdW-DF2": -9.4, "RPBE": -21.4, "ωB97M-V on a cluster": -12.8}, "spread_in_decades": 3.9}, {"celsius": 200, "log10_per_second": {"r²SCAN+rVV10": -8.5, "CCSD(T) on a cluster": -9.6, "HSE06-D3(BJ)": -7.1, "rev-vdW-DF2": -7.4, "RPBE": -16.9, "ωB97M-V on a cluster": -10.1}, "spread_in_decades": 3.0}, {"celsius": 300, "log10_per_second": {"r²SCAN+rVV10": -7.0, "CCSD(T) on a cluster": -7.9, "HSE06-D3(BJ)": -5.8, "rev-vdW-DF2": -6.1, "RPBE": -13.9, "ωB97M-V on a cluster": -8.3}, "spread_in_decades": 2.5}, {"celsius": 400, "log10_per_second": {"r²SCAN+rVV10": -5.9, "CCSD(T) on a cluster": -6.7, "HSE06-D3(BJ)": -4.9, "rev-vdW-DF2": -5.2, "RPBE": -11.8, "ωB97M-V on a cluster": -7.0}, "spread_in_decades": 2.1}]}, {"of": "From the path's start over the saddle. The molecule can desorb instead, so this doesn't rank gases by how readily they react.", "rates": [{"celsius": 100, "log10_per_second": {"r²SCAN+rVV10": -3.3, "CCSD(T) on a cluster": -5.5, "HSE06-D3(BJ)": -2.4, "rev-vdW-DF2": -2.3, "RPBE": null, "ωB97M-V on a cluster": -6.0}, "spread_in_decades": 3.7}, {"celsius": 200, "log10_per_second": {"r²SCAN+rVV10": -0.3, "CCSD(T) on a cluster": -2.1, "HSE06-D3(BJ)": 0.3, "rev-vdW-DF2": 0.4, "RPBE": null, "ωB97M-V on a cluster": -2.5}, "spread_in_decades": 2.9}, {"celsius": 300, "log10_per_second": {"r²SCAN+rVV10": 1.5, "CCSD(T) on a cluster": 0.1, "HSE06-D3(BJ)": 2.1, "rev-vdW-DF2": 2.2, "RPBE": null, "ωB97M-V on a cluster": -0.2}, "spread_in_decades": 2.4}, {"celsius": 400, "log10_per_second": {"r²SCAN+rVV10": 2.9, "CCSD(T) on a cluster": 1.6, "HSE06-D3(BJ)": 3.4, "rev-vdW-DF2": 3.4, "RPBE": null, "ωB97M-V on a cluster": 1.3}, "spread_in_decades": 2.1}]}, {"of": "Backwards from the path's end over the saddle. The molecule can desorb instead, so this doesn't rank gases by how readily they react.", "rates": [{"celsius": 100, "log10_per_second": {"r²SCAN+rVV10": -4.8, "CCSD(T) on a cluster": -6.8, "HSE06-D3(BJ)": -4.3, "rev-vdW-DF2": -4.0, "RPBE": null, "ωB97M-V on a cluster": -6.6}, "spread_in_decades": 2.8}, {"celsius": 200, "log10_per_second": {"r²SCAN+rVV10": null, "CCSD(T) on a cluster": -3.5, "HSE06-D3(BJ)": -1.6, "rev-vdW-DF2": null, "RPBE": null, "ωB97M-V on a cluster": -3.4}}]}]}, "notes": ["A separate search over sites and conformers found no product of this equation alone that lies more than 0.05 eV below this path's.", "HSE06-D3(BJ)'s exact exchange is on VASP's coarser grid (PRECFOCK = Fast). "], "states": {"about": "All of these are r²SCAN+rVV10's, unless a key names another method. An atom's number is its place in the cell, and a bonded neighbour is any atom within about 1.3 times the sum of the covalent radii, which at a saddle can be a mere contact. Energies count from the surface before the step, with any arriving gas far away. An imaginary wavenumber is from DFT's curvature along a direction that the optimiser's model gave, so its size is roughly a lower limit. Stiff vibrations are the harmonic ones above 1300 cm⁻¹, of the atoms around the reacting bonds alone. A slab's gap and edges are those of the whole thin slab at its k-points, surface states and underside included, so they aren't the material's own. Those points omit Γ, so they can overstate even the slab's gap, and serve only to compare states. Where a molecule has no bound empty level, its LUMO is a state of its box. The dipole is the whole cell's, and is positive where its positive end is on top. Bader's charges are left out where their basins were doubtful, and on a slab with covalent bonds between like atoms, where their signs can mislead. Hirshfeld's are on another scale, and are usually several times smaller. ", "in_order": [{"state": "the surface before the step", "is": "a minimum", "lengths_Å": {"Si55–H79": 1.49}, "stiff_vibrations_per_cm": [2153, 2159], "bonded_neighbours_Å": {"Si55": "H79 1.49, Si47 2.35, Si42 2.36, Si54 2.41", "H79": "Si55 1.49"}, "hirshfeld_charges_e": {"Si55": 0.07, "H79": -0.07}, "gap_eV": {"r²SCAN+rVV10": 1.69, "HSE06-D3(BJ)": 2.12}, "band_edges_from_the_vacuum_eV": {"r²SCAN+rVV10": {"highest_filled": -5.25, "lowest_empty": -3.56}, "HSE06-D3(BJ)": {"highest_filled": -5.5, "lowest_empty": -3.38}}, "dipole_e_Å": 0.04}, {"state": "the arriving gas", "is": "a molecule of BC₃H₉", "lengths_Å": {"B81–C82": 1.57}, "bonded_neighbours_Å": {"B81": "C90 1.57, C86 1.57, C82 1.57", "C82": "H85 1.09, H84 1.10, H83 1.10, B81 1.57"}, "hirshfeld_charges_e": {"B81": 0.2, "C82": -0.19}, "homo_lumo_gap_eV": {"r²SCAN+rVV10": 6.68, "HSE06-D3(BJ)": 7.56}}, {"state": "the path's start", "is": "a minimum", "energy_eV": -0.29, "lengths_Å": {"H79–C82": 2.88, "B81–Si55": 3.92, "Si55–H79": 1.49, "B81–C82": 1.57}, "bonded_neighbours_Å": {"Si55": "H79 1.49, Si42 2.35, Si47 2.35, Si54 2.41", "H79": "Si55 1.49", "B81": "C90 1.57, C82 1.57, C86 1.57", "C82": "H84 1.09, H85 1.09, H83 1.10, B81 1.57"}, "hirshfeld_charges_e": {"Si55": 0.08, "H79": -0.06, "B81": 0.19, "C82": -0.19}, "gap_eV": {"r²SCAN+rVV10": 1.69, "HSE06-D3(BJ)": 2.12}, "dipole_e_Å": 0.07}, {"state": "the saddle", "is": "a saddle", "energy_eV": 0.7, "lengths_Å": {"H79–C82": 1.43, "B81–Si55": 2.18, "Si55–H79": 1.9, "B81–C82": 1.81}, "angles_deg": {"Si55–H79–C82": 167, "B81–C82–H79": 45, "H79–Si55–B81": 36, "C82–B81–Si55": 112}, "imaginary_wavenumber_per_cm": 890, "bonded_neighbours_Å": {"Si55": "H79 1.90, B81 2.18, Si47 2.37, Si42 2.38, Si54 2.41", "H79": "B81 1.28, Si55 1.90", "B81": "H79 1.28, C86 1.59, C90 1.59, C82 1.81, Si55 2.18", "C82": "H85 1.09, H83 1.09, H84 1.09, B81 1.81"}, "hirshfeld_charges_e": {"Si55": 0.09, "H79": 0.03, "B81": 0.02, "C82": -0.1}, "gap_eV": {"r²SCAN+rVV10": 1.69, "HSE06-D3(BJ)": 2.12}, "dipole_e_Å": 0.2}, {"state": "the path's end", "is": "a minimum", "energy_eV": -0.35, "lengths_Å": {"H79–C82": 1.09, "B81–Si55": 2.03, "Si55–H79": 3.35, "B81–C82": 3.47}, "bonded_neighbours_Å": {"Si55": "B81 2.03, Si42 2.36, Si47 2.37, Si54 2.41", "H79": "C82 1.09", "B81": "C86 1.56, C90 1.56, Si55 2.03", "C82": "H84 1.09, H85 1.09, H83 1.09, H79 1.09"}, "hirshfeld_charges_e": {"Si55": 0.03, "H79": 0.03, "B81": 0.12, "C82": -0.16}, "gap_eV": {"r²SCAN+rVV10": 1.69, "HSE06-D3(BJ)": 2.12}, "dipole_e_Å": 0.23}, {"state": "the surface after the step", "is": "a minimum", "lengths_Å": {"B81–Si55": 2.03}, "bonded_neighbours_Å": {"Si55": "B81 2.03, Si42 2.36, Si47 2.37, Si54 2.41", "B81": "C86 1.56, C90 1.56, Si55 2.03"}, "hirshfeld_charges_e": {"Si55": 0.03, "B81": 0.12}, "gap_eV": {"r²SCAN+rVV10": 1.69, "HSE06-D3(BJ)": 2.12}, "band_edges_from_the_vacuum_eV": {"r²SCAN+rVV10": {"highest_filled": -4.99, "lowest_empty": -3.3}, "HSE06-D3(BJ)": {"highest_filled": -5.25, "lowest_empty": -3.13}}, "dipole_e_Å": 0.22}, {"state": "the leaving gas", "is": "a molecule of CH₄", "lengths_Å": {"H79–C82": 1.09}, "bonded_neighbours_Å": {"H79": "C82 1.09", "C82": "H84 1.09, H83 1.09, H85 1.09, H79 1.09"}, "hirshfeld_charges_e": {"H79": 0.04, "C82": -0.16}, "homo_lumo_gap_eV": {"r²SCAN+rVV10": 9.68, "HSE06-D3(BJ)": 10.15}}]}, "structures": {"about": "Positions in Å of the reacting groups and the atoms that hold them, with the vacuum along +z. The slab is periodic in its plane, so two bonded atoms may be printed a cell apart. The minima and saddles are r²SCAN+rVV10's.", "the path's start": "Si42 6.87 9.43 13.71; Si47 9.59 12.16 13.73; Si54 10.37 8.66 14.94; Si55 8.66 10.35 14.92; H79 8.27 10.71 16.32; B81 8.13 12.22 18.32; C82 6.73 11.56 18.59; H83 6.42 11.92 19.59; H84 6.74 10.47 18.66; H85 5.94 11.88 17.91; C86 8.19 13.64 17.64; H87 7.32 14.26 17.86; H88 9.10 14.21 17.84; H89 8.16 13.47 16.55; C90 9.45 11.54 18.82; H91 9.70 12.01 19.78; H92 10.31 11.75 18.17; H93 9.39 10.46 18.99", "the saddle": "Si42 6.90 9.45 13.74; Si47 9.59 12.14 13.74; Si54 10.38 8.63 14.92; Si55 8.70 10.35 15.00; H79 7.70 10.14 16.61; B81 8.41 11.12 17.02; C82 7.09 10.25 17.90; H83 7.24 10.82 18.82; H84 7.24 9.19 18.12; H85 6.08 10.42 17.52; C86 7.86 12.60 16.80; H87 7.56 13.05 17.76; H88 8.62 13.26 16.37; H89 6.99 12.63 16.15; C90 9.76 10.82 17.83; H91 9.72 11.37 18.78; H92 10.66 11.18 17.31; H93 9.91 9.77 18.06", "the path's end": "Si42 6.88 9.44 13.73; Si47 9.59 12.13 13.73; Si54 10.37 8.67 14.93; Si55 8.65 10.36 14.99; H79 8.23 8.17 17.49; B81 8.30 10.94 16.90; C82 7.92 7.87 18.50; H83 8.81 7.64 19.08; H84 7.28 7.00 18.43; H85 7.38 8.69 18.97; C86 6.85 11.23 17.38; H87 6.73 11.28 18.46; H88 6.61 12.23 16.99; H89 6.08 10.57 16.95; C90 9.52 11.17 17.85; H91 9.46 12.17 18.31; H92 10.51 11.05 17.42; H93 9.43 10.46 18.69"}, "run_times": ["search for the step's paths with the learned potential PET-MAD and D3(BJ) (93 atoms): 1,301 s on 16 vCPUs (Intel Xeon).", "first guesses at the step's saddles with the learned potential PET-MAD and D3(BJ) (93 atoms): 302 s on 16 vCPUs (AMD EPYC).", "searches for saddles and their ends with a learned potential, and not DFT, 3 runs (93 atoms): 8 to 71 s each on one shared H100.", "relaxations with a learned potential, and not DFT, 2 runs (88 to 93 atoms): 11 to 16 s each on one shared H100.", "checks of the proposed structures with the learned potential PET-MAD and D3(BJ), 2 runs (93 atoms): 30 to 133 s each on 8 vCPUs (AMD EPYC, Intel Xeon).", "search for the lowest product with the learned potential PET-MAD and D3(BJ) (93 atoms): 148 s on 16 vCPUs (Intel Xeon).", "single points of a molecule or a capped cluster in HSE06-D3(BJ), ωB97M-V, r²SCAN+rVV10, in a triple-zeta basis, in PySCF, 7 runs (5 to 27 atoms): 11 to 224 s each on 8 vCPUs (AMD EPYC, Intel Xeon).", "CCSD(T) of a molecule or a capped cluster in a triple-zeta basis, with MP2 in a quadruple-zeta one, in PySCF, 3 runs (5 to 14 atoms): 10 to 60 s each on 8 vCPUs (AMD EPYC, Intel Xeon).", "CCSD(T) of a molecule or a capped cluster in a triple-zeta basis, with MP2 in a quadruple-zeta one, in PySCF, 4 runs (22 to 27 atoms): 267 to 734 s each on 16 vCPUs (AMD EPYC, Intel Xeon)."]}